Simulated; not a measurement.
{"formula": "Ru2ZnAl3", "space_group": "P4/mmm", "property": "Mössbauer parameters", "of": {"nucleus": "99Ru"}, "method": {"name": "r²SCAN", "program": "dft", "known_error": "In our tests its isomer shifts missed 11 measured ones by 0.06 mm/s on average, of a range of 1.9."}, "notes": ["The parameters are for atoms at rest. Velocities are for the γ ray of 89.4 keV. The coupling is eQVzz, for the excited level's tabulated quadrupole moment Q of +231 mb (Stone, IAEA, INDC(NDS)-0833, 2021).", "The isomer shift is against Ru metal, from the density at the nucleus by a straight line that is fitted to the measured shifts of 11 sites. Four of those are complex ions, which we calculated in salts of our own choice. We haven't compared this nucleus's calculated couplings with measured ones."], "caution": "Some of these results are doubtful; see the notes after them.", "structure": {"cell": {"a": 3.101, "c": 8.515}, "sites": [["Ru", "2g", 0, 0, 0.3243], ["Zn", "1a", 0, 0, 0], ["Al", "1d", 0.5, 0.5, 0.5], ["Al", "2h", 0.5, 0.5, 0.1791]], "relaxed_in": "r²SCAN", "starting_structure": "a calculated one from the Alexandria database"}, "values": {"sites": {"Ru": {"isomer_shift_mm_per_s": -0.44, "quadrupole_coupling_mm_per_s": 0.03}}}, "ground_state": {"method": "r²SCAN", "program": "dft", "energy_above_hull_meV_per_atom": 64, "magnetic_order": "none"}, "notes_on_the_results": {"notes": ["At Ru, a coarser mesh of k-points changes the quadrupole coupling by 0.01 mm/s.", "So its gradient, in 10²¹ V/m², isn't given as a value: Vzz = +0.44 along c (towards a neighbouring Zn) and η = 0.", "By Löwdin's projections, Ru's d orbitals hold 7.69 electrons, and dxy + dx²−y² − (dxz + dyz)/2 − dz² is −0.06, with z along the axis of Vzz. These counts move charge from anions to cations, so they compare only between sites with like neighbours, and to about 0.03 electron. A positive imbalance makes Vzz more positive, but uneven p orbitals, which aren't counted, often outweigh it."]}, "run_times": {"this_property": ["r²SCAN single point with electric field gradients (6 atoms, 4,732 k-points): 8 s on 16 vCPUs (AMD EPYC).", "r²SCAN single point with electric field gradients (6 atoms, 2,250 k-points): 17 s on 4 vCPUs (AMD EPYC).", "r²SCAN single point (6 atoms, 968 k-points): 10 s on 4 vCPUs (AMD EPYC).", "Together these used 3.9 vCPU-minutes."]}}